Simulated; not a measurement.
{"formula": "BaNbO2N", "space_group": "P4/mmm", "property": "effective masses", "method": {"name": "r²SCAN without spin–orbit coupling or phonons, as the bare bands' conductivity masses, averaged over each edge's carriers at 300 K", "program": "The DFT code and BoltzTraP2 26.3.1"}, "notes": ["A carrier's mass is the harmonic mean over directions.", "The distance to the next band is the least at one k-point, among the states within 0.1 eV of the edge."], "caution": "Some of these results are doubtful; see the notes after them.", "structure": {"cell": {"a": 4.117, "c": 4.098}, "sites": [["Ba", "1a", 0, 0, 0], ["Nb", "1d", 0.5, 0.5, 0.5], ["O", "2e", 0, 0.5, 0.5], ["N", "1c", 0.5, 0.5, 0]], "relaxed_in": "r²SCAN", "starting_structure": "a calculated one from the Materials Project"}, "values": {"electron_mass_mₑ": 0.48, "electron_masses_by_direction_mₑ": {"in the ab plane": 0.33, "along c": 5.3}, "electron_density_of_states_mass_mₑ": 0.83, "effective_density_of_conduction_states_at_300_K_per_cm3": 1.9e+19, "conduction_bottom_at": "Γ", "distance_to_the_next_conduction_band_eV": 0.07, "hole_mass_mₑ": 0.35, "hole_masses_by_direction_mₑ": {"in the ab plane": 0.92, "along c": 0.15}, "hole_density_of_states_mass_mₑ": 0.43, "effective_density_of_valence_states_at_300_K_per_cm3": 7e+18, "valence_top_at": "Γ", "distance_to_the_next_valence_band_eV": 0.36}, "ground_state": {"method": "r²SCAN", "program": "dft", "energy_above_hull_meV_per_atom": 88, "magnetic_order": "none"}, "notes_on_the_results": {"notes": ["The gap of these bands, 0.24 eV, is well under HSE06's with spin–orbit coupling, 1.01, so a light band's mass is probably too light.", "The remaining notes are on the crystal's structure and ground state.", "The crystal lies 88 meV per atom above another structure of this formula, one from our own calculations in space group Pmc2_1.", "In r²SCAN, a gap as narrow as this crystal's is often half the real one, or less."], "on_the_method": {"known_error": "These bands' gap is far from HSE06's, which our tests don't cover, and a light band's mass can then be off by a factor of two or more."}}, "run_times": {"this_property": ["r²SCAN single point with band energies, 6 runs (5 atoms, 320 k-points): from 7 s (bands at 245 k-points) to 10 s (bands at 320 k-points) on 4 vCPUs (AMD EPYC), summing to 49 s.", "BoltzTraP2, band interpolation and Boltzmann transport (5 atoms, 6 bands, 743 irreducible k-points): 43 s on 4 vCPUs (Intel Xeon).", "Together these used 6.1 vCPU-minutes."]}}